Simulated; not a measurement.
{"formula": "MgAg3Ga", "space_group": "P2_1/c", "property": "relaxed structure and formation energy", "method": {"name": "r²SCAN", "program": "dft", "known_error": "On alloys and other crystals with few anions or none in our tests, it missed measured formation enthalpies by 0.05 eV per atom and volumes by 1.5% on average. Its competing phases and elements may have used any of our builds. Put on one zero, their energies agreed within 0.13 meV per atom in nine of ten, but about one magnetic run in fifty ended in another state."}, "notes": ["A learned potential took the relaxation's first steps, and DFT finished it. No distortion of lower symmetry was looked for, except any that an order of spins or orbitals brings, so the crystal may be unstable against one.", "The hull is built from a list of measured and predicted phases of these elements, in the same method. Most of those were relaxed by a learned potential and then loosely by DFT, which in a few left the potential's cell as it was.", "In our tests the cohesive energies of 22 transition metals missed by 0.4 eV per atom on average, and a compound carries its elements' errors in proportion.", "The states at the Fermi level are averaged over about 0.1 eV.", "A label such as Ag1 counts that element's sites, in the structure's order.", "The formation energy is relative to hcp Mg, fcc Ag and α-Ga.", "Our list of phases has no other structure of this formula, so none was compared."], "structure": {"cell": {"a": 7.559, "b": 5.094, "c": 9.787, "beta": 113.38}, "sites": [["Mg", "4e", 0.0553, 0.1598, 0.1874], ["Ag", "4e", 0.1505, 0.6641, 0.1075], ["Ag", "4e", 0.2512, 0.1791, 0.9921], ["Ag", "4e", 0.4584, 0.1779, 0.8031], ["Ga", "4e", 0.358, 0.6761, 0.9015]], "relaxed_in": "r²SCAN", "before_relaxation": {"source": "a calculated one from the Alexandria database", "space_group": "P2_1/c", "cell": {"a": 7.617, "b": 5.163, "c": 9.873, "beta": 113.03}, "sites": [["Mg", "4e", 0.0589, 0.1585, 0.1896], ["Ag", "4e", 0.1502, 0.6625, 0.1069], ["Ag", "4e", 0.2482, 0.1768, 0.9908], ["Ag", "4e", 0.4575, 0.1794, 0.8013], ["Ga", "4e", 0.3605, 0.6825, 0.9026]]}}, "values": {"formation_energy_eV_per_atom": -0.079, "energy_above_hull_meV_per_atom": 26, "cohesive_energy_eV_per_atom": 2.71, "band_gap_eV": 0.0, "states_at_fermi_level_per_eV_per_atom": 0.27, "unenhanced_sommerfeld_coefficient_mJ_per_K2_per_mol_of_atoms": 0.64, "density_g_per_cm3": 8.02, "volume_Å3_per_atom": 17.29, "magnetic_order": "none", "dimensions_of_bonding": 3, "is_polar": false, "nearest_neighbours_Å": {"Ag–Ga": 2.77, "Mg–Ag": 2.82}, "neighbours": {"Mg": "8 Ag at 2.82 to 2.99 Å, 2 Ga at 2.96 and 3.01 Å and 2 Mg at 3.08 Å [anticuboctahedron]", "Ag1": "2 Ga at 2.80 and 3.01 Å, 4 Mg at 2.82 to 2.99 Å and 6 Ag at 2.85 to 3.07 Å [anticuboctahedron]", "Ag2": "3 Ga (1 at 2.81, 1 at 2.90 and 1 at 2.93 Å), 3 Mg (1 at 2.85, 1 at 2.86 and 1 at 2.87 Å) and 6 Ag at 2.86 to 3.07 Å [anticuboctahedron]", "Ag3": "4 Ga at 2.77 to 2.94 Å, 7 Ag at 2.85 to 2.94 Å and 1 Mg at 2.92 Å [anticuboctahedron]", "Ga": "9 Ag at 2.77 to 3.01 Å, 1 Ga at 2.87 Å and 2 Mg at 2.96 and 3.01 Å [anticuboctahedron]"}, "lowest_mixture_of_other_formulas": [{"formula": "MgAg3", "space_group": "Cmcm", "share_of_atoms": 0.562, "formation_energy_eV_per_atom": -0.13, "structure_is_by_analogy": true}, {"formula": "Ag7Ga2", "space_group": "P-62m", "share_of_atoms": 0.23, "formation_energy_eV_per_atom": -0.014, "structure_is_by_analogy": true}, {"formula": "Mg2Ga5", "space_group": "I4/mmm", "share_of_atoms": 0.208, "formation_energy_eV_per_atom": -0.137, "structure_is_from": "the Materials Project"}], "energy_above_that_mixture_meV_per_atom": 26}, "notes_on_the_results": {"notes": ["The relaxed crystal is itself among the listed phases, one from Alexandria.", "No lower state came from starting with parallel spins.", "Its electrons could fill whole bands, but these overlap the next by at least 1.77 eV."]}, "run_times": {"relaxation_and_ground_state": ["The learned potential PET-MAD, first guess at the structure, which DFT may not use (20 atoms): 14 s on 4 vCPUs (Intel Xeon).", "r²SCAN single point, 2 runs (20 atoms, spin-polarised): 11 s (36 k-points) and 17 s (100 k-points, light settings) on 16 vCPUs (Intel Xeon).", "r²SCAN single point, 2 runs (20 atoms): 3 s (100 k-points, spin-polarised, light settings) and 3 s (270 k-points) on one H100 GPU.", "r²SCAN single point (20 atoms, 100 k-points, light settings): 20 s on 4 vCPUs (Intel Xeon 6975P-C).", "r²SCAN relaxation, 2 runs (20 atoms): 25 s (120 k-points, 5 steps) and 33 s (270 k-points, 4 steps) on 16 vCPUs (Intel Xeon).", "r²SCAN single point with band energies (20 atoms, 150 k-points, bands at 210 k-points): 3.6 min on 4 vCPUs (Intel Xeon Platinum 8488C).", "Together these used 40 vCPU-minutes and 6 s of an H100."]}}